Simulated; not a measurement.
{"formula": "SnAsTe3", "space_group": "R3m", "property": "barrier to an atom's migration", "of": {"atom": "Te", "mechanism": "interstitial", "path": "the easiest"}, "method": {"name": "r²SCAN+rVV10 in a supercell, on paths from nudged elastic bands in the learned potential PET-MAD", "program": "The DFT code, with UPET 0.3.1 and ASE 3.30 for the paths"}, "notes": ["The barrier is the least energy, above the lowest form of one isolated interstitial, at which the hops that were found join into an endless path. The energy to make the interstitial, its binding to other defects, and zero-point motion are left out.", "The supercell has 80 atoms and repeats every 13.9 Å, with the crystal's lattice held. The interstitial is neutral, since the crystal is a metal.", "The potential's own values, the hops' lengths and the size corrections come from structures that the learned potential PET-MAD relaxed and DFT didn't. The potential was trained on r²SCAN.", "Each energy has its own size correction, for the strain between the defect and its periodic copies, which the potential finds in a cell of 320 atoms.", "Fixed settings of the search for hops, unless a run says otherwise: BFGS relaxes the defect's forms to 0.015 eV/Å or for 150 steps, whichever comes first. A band starts with 5 to 9 images between its ends, and has springs of 1 eV/Å² and the improved tangent. FIRE moves it to 0.3 eV/Å or for 25 steps, and then, with its top image climbing and looser limits for the others, to 0.04 eV/Å or for 80 steps. A band that passes a resting place is split there. A top image that hasn't settled is then moved on its own, by BFGS. A hop is given up if its ends relax to other places, if over 0.12 eV/Å is left on its top image, or if an atom jumps over 2.2 Å between images. In a larger cell BFGS relaxes each form and saddle to 0.01 eV/Å or for 110 steps, with a saddle kept from moving along its band. Any band still running 120 minutes into the search is stopped, and so is any relaxation at 180 minutes.", "Fixed settings of DFT's correction of a hop: it takes up to 10 quasi-Newton steps, which start from the potential's force constants and move no atom over 0.2 Å. They end once the next is predicted to change the energy by under 0.02 eV, or 0.06 after the last that is allowed, and that change is added. A saddle whose first forces reach 0.15 eV/Å (rms) is also tested by a step off it.", "The values leave out spin–orbit coupling."], "caution": "Some of these results are doubtful; see the notes after them.", "values": {"barrier_eV": 0.5, "path_crosses_the_crystal": "in the ab plane", "hops_calculated_in_DFT": [{"between": "form A and form C", "length_Å": 1.46, "saddle_above_the_lowest_form_eV": 0.5}], "energy_above_the_lowest_form_eV": {"form B": 0.0, "form A": 0.19, "form C": 0.47}, "neighbours_of_the_moving_atom": {"at_the_limiting_saddle": "3 As at 3.67 to 3.90 Å and 4 Te at 2.69 to 3.13 Å", "nearest_other_atom_there": "Te at 4.16 Å", "nearest_As_there_had_they_not_moved": "3.35 to 3.73 Å"}, "size_correction_in_the_barrier_eV": 0.03, "by_the_learned_potential_alone": {"barrier_eV": 0.41, "energies_along_the_limiting_hop_without_size_correction_eV": [0.0, 0.08, 0.24, 0.36, 0.4, 0.41, 0.4], "limiting_hop_bows_by_Å": 0.3}}, "structure": {"cell": {"a": 4.131, "c": 30.296}, "sites": [["Sn", "3a", 0, 0, 0], ["As", "3a", 0, 0, 0.2062], ["Te", "3a", 0, 0, 0.3897], ["Te", "3a", 0, 0, 0.5994], ["Te", "3a", 0, 0, 0.8213]], "relaxed_in": "r²SCAN+rVV10", "starting_structure": "a calculated one, made by putting other elements into a structure from the Materials Project or the Crystallography Open Database and relaxing it with the learned potential PET-OMat"}, "ground_state": {"method": "r²SCAN+rVV10", "program": "dft", "energy_above_hull_meV_per_atom": 26, "magnetic_order": "none"}, "notes_on_the_results": {"notes": ["As the potential relaxes it, without DFT, the interstitial can rest in several forms. Form A is at (0.38, 0.19, 0.47), with 1 As at 2.84 Å and 3 Te at 2.82 to 3.01 Å. Form B, which is 0.05 eV lower, is at (0.00, 0.00, 0.11), with 1 As at 3.32 Å, 1 Sn at 3.59 Å and 6 Te at 2.87 to 3.08 Å. Form C, which is 0.36 eV higher, is at (0.33, 0.67, 0.12), with 3 As at 3.74 Å and 4 Te at 2.68 to 2.93 Å. Form D, which is 0.34 eV higher, is at (0.67, 0.33, 0.09), with 3 Sn at 3.89 Å and 4 Te at 2.66 to 2.95 Å.", "The path also needs 1 other kind of hop, with a lower saddle, which this calculation left to the potential.", "On the potential's interstitial and saddle, r²SCAN+rVV10 found forces of 0.10 eV/Å (rms). Relaxing them in r²SCAN+rVV10 moved atoms by up to 0.11 Å. That took 1 step for the interstitial and 1 step for the saddle.", "No barrier is given for all three directions, since the search in the learned potential found no path in all three directions among the hops of up to 6.3 Å that it screened. It dropped 1 of those, for lying over about 5 eV halfway or for sliding to another resting place. Longer hops, and paths by way of any but the lowest few resting places, weren't tried.", "To the potential this lattice is squeezed, with a mean pressure of 1.4 GPa, which can shift its own values.", "In the supercell the potential has 0.41 eV for the saddle that limits its own easiest path, and on the same structures, with no atom moved, a second potential, PET-OMat, has 0.39 eV.", "The search follows a limited number of forms and hops, and can miss a lower path. Of 3 candidate hops, 2 were followed to a saddle."]}, "run_times": {"this_property": ["The learned potential PET-MAD, relaxations and nudged elastic bands for an interstitial's hops (81 atoms, at least 2 paths, minima and saddles relaxed again with 321 atoms): 2.4 min on 16 vCPUs (AMD EPYC).", "The learned potential PET-MAD, finite-difference Hessian to precondition DFT's steps, 4 runs (81 atoms): 49 to 56 s each on 4 vCPUs (AMD EPYC), summing to 3.5 min.", "r²SCAN+rVV10 single point, 8 runs (81 atoms, 3×3×3 k-mesh): 8.6 to 30 min each on 16 vCPUs, summing to 2.0 h.", "Together these used 33 vCPU-hours."]}}